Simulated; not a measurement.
{"material": "amorphous Ta₅₆Si₄₄ oxide", "family": "amorphous high-κ oxides", "design": {"base": "Ta", "second": "Si", "second_percent": 44, "third": null, "third_percent": 0, "fourth": null, "fourth_percent": 0, "nitrogen": 0}, "nominal_atomic_percent": {"O": 69.51, "Si": 13.41, "Ta": 17.07}, "method": "One cell of this glass, which learned potentials quenched from the melt and DFT then relaxed. One cell's values scatter about the glass's. Springs kept the hot anions from pairing. So fast a quench leaves more disorder than a real glass has, and the composition may really crystallise or unmix. VASP then calculated the cells in r²SCAN+rVV10 at one k-point, without spin. A cell counts as relaxed if no force is over 0.15 eV/Å. A learned potential proposes how the ions follow a strain or a field, and directions in which it slides are pinned. That can leave one cell's modulus a fifth too high. The moduli are Voigt's averages, an upper bound. Neighbours are counted within 1.32 times the cation's usual distance to its three nearest anions, and their means are over the cations. The mean bond length averages each kind of bond's median. The formation energy is from the elements' crystals and molecules, whose runs had their own cutoff and k-meshes, with no correction. The electrons' responses are plain r²SCAN's. The spectrum is of independent electrons on a finer mesh, with the empty bands raised by HSE06's shift. Tauc's line is fitted where α is 30,000 to 200,000 per cm, and no gap is given where it ends well below the cells' lowest transitions. The index is at 633 nm, from ε∞ in a finite field, with that spectrum's dispersion.", "check_against_measurements": {"summary": "Against measurements on dense films and bulk glasses of oxides and oxynitrides, this method's mean error, and its root-mean-square error in a change, were: density 1% low and 5% (45 cases); Young's modulus 18% low and 21% (29 cases); index 1% high and 3% (34 cases); dielectric constant κ 3% low and 37% (76 cases); Tauc gap 13% low and 23% (31 cases, and 1 with no value). Over amorphous materials of all sorts, they were 1% high and 2% for 50 bond lengths, and 1% high and 13% for 53 coordination numbers. No formation energy or thermal conductivity was compared.", "properties": {"density": {"bar": "met", "least_change_taken_as_resolved": "12%"}, "Young's modulus": {"bar": "missed, with an error in a change of 21% (23% among films), against a bar of 11% and 64% for predicting no change", "least_change_taken_as_resolved": "26%"}, "refractive index": {"bar": "missed, with an error in a change of 4.1% among films, against a bar of 3.5% and 19% for predicting no change", "least_change_taken_as_resolved": "7%"}, "dielectric constant κ": {"bar": "missed, with an error in a change of 37% (45% among films), against a bar of 15% and 90% for predicting no change", "least_change_taken_as_resolved": "57%"}, "Tauc gap": {"bar": "missed, with an error in a change of 23%, against a bar of 9% and 39% for predicting no change", "least_change_taken_as_resolved": "26%"}, "mean bond length": {"bar": "missed, with an error in a change of 2.7% among films, against a bar of 2% and 22% for predicting no change", "least_change_taken_as_resolved": "4%"}, "mean coordination number": {"bar": "missed, with an error in a change of 13% (15% among films), against a bar of 10% and 69% for predicting no change", "least_change_taken_as_resolved": "17%"}}}, "atoms_in_the_cell": {"O": 68, "Si": 14, "Ta": 16}, "density_g_per_cm3": 5.168, "youngs_modulus_gpa": 86.585, "mean_coordination": 4.8, "mean_bond_length_angstrom": 1.819, "formation_energy_ev_per_atom": -3.001, "bulk_modulus_gpa": 58.096, "shear_modulus_gpa": 34.59, "failures": [], "structure_from_the_learned_potential": {"cubic_cell_side_angstrom": 11.215, "positions_angstrom": {"O": [[3.72, 10.483, 7.146], [6.416, 0.999, 2.016], [10.886, 3.676, 11.049], [3.319, 8.11, 5.983], [3.495, 4.214, 3.649], [8.618, 0.85, 3.345], [9.295, 10.945, 7.618], [0.713, 8.728, 5.533], [3.835, 7.205, 9.079], [10.188, 3.198, 2.771], [3.163, 6.217, 2.047], [5.901, 7.39, 7.583], [5.64, 5.983, 1.475], [7.261, 7.567, 5.396], [6.083, 5.975, 9.822], [1.451, 6.417, 8.4], [10.167, 8.508, 1.121], [7.364, 1.714, 10.078], [4.056, 2.531, 8.475], [9.999, 6.921, 5.917], [1.636, 9.019, 8.182], [2.675, 1.765, 3.46], [0.181, 0.325, 3.609], [7.576, 2.17, 5.351], [10.312, 8.929, 9.066], [6.132, 10.591, 3.912], [1.21, 4.476, 2.451], [2.469, 10.388, 4.508], [4.774, 8.403, 2.11], [1.811, 2.407, 10.27], [4.788, 6.603, 4.031], [1.71, 6.218, 4.847], [0.866, 1.361, 1.411], [6.085, 10.687, 0.223], [3.566, 5.499, 7.042], [7.983, 3.026, 7.817], [9.845, 2.042, 9.372], [7.967, 4.745, 5.754], [10.711, 2.336, 6.849], [10.454, 5.42, 4.081], [1.307, 9.93, 1.696], [5.259, 2.253, 3.955], [0.798, 7.642, 2.719], [9.564, 7.903, 3.657], [5.695, 10.859, 8.858], [5.765, 3.653, 6.656], [7.935, 6.157, 3.056], [8.042, 10.031, 9.779], [7.36, 8.891, 1.945], [3.896, 10.878, 2.162], [3.123, 4.791, 9.59], [5.443, 1.111, 6.687], [10.572, 6.386, 9.819], [9.711, 1.109, 0.737], [5.538, 3.649, 10.613], [5.89, 8.524, 10.03], [4.44, 1.538, 11.154], [10.299, 5.656, 1.554], [0.998, 0.034, 6.783], [8.346, 4.184, 10.136], [8.22, 8.538, 7.625], [1.196, 8.067, 11.111], [3.491, 2.694, 5.834], [8.204, 6.298, 0.384], [3.296, 3.802, 0.949], [7.074, 3.459, 1.233], [6.21, 9.798, 6.51], [0.404, 0.402, 9.587]], "Si": [[8.976, 9.635, 8.517], [4.613, 6.835, 2.423], [8.394, 2.726, 9.319], [10.873, 4.662, 2.732], [6.891, 8.351, 6.745], [7.345, 3.385, 6.389], [6.447, 10.03, 10.012], [2.983, 5.942, 8.513], [2.783, 4.634, 2.203], [4.634, 2.523, 6.985], [5.263, 10.848, 7.305], [5.444, 7.267, 9.131], [3.722, 2.698, 4.227], [0.58, 8.537, 1.373]], "Ta": [[9.85, 5.197, 10.957], [0.653, 7.911, 9.314], [6.628, 5.061, 0.203], [0.107, 1.718, 10.881], [2.107, 9.804, 6.416], [8.56, 6.289, 4.854], [3.513, 3.075, 10.308], [3.447, 6.435, 5.395], [10.824, 0.879, 7.794], [2.011, 0.035, 2.939], [6.807, 1.132, 3.933], [8.659, 7.627, 1.954], [10.246, 1.342, 2.519], [6.206, 1.953, 0.327], [5.576, 10.146, 2.075], [0.107, 7.328, 4.517]]}}, "structure_relaxed_by_dft": {"cubic_cell_side_angstrom": 11.203, "positions_angstrom": {"O": [[3.727, 10.495, 7.125], [6.412, 1.0, 2.046], [10.867, 3.663, 11.041], [3.309, 8.105, 5.968], [3.492, 4.229, 3.654], [8.604, 0.821, 3.367], [9.28, 10.94, 7.608], [0.723, 8.736, 5.511], [3.818, 7.197, 9.107], [10.17, 3.179, 2.767], [3.146, 6.223, 2.029], [5.88, 7.427, 7.606], [5.625, 5.952, 1.476], [7.237, 7.566, 5.391], [6.071, 5.959, 9.812], [1.447, 6.406, 8.355], [10.164, 8.484, 1.108], [7.363, 1.693, 10.05], [4.049, 2.52, 8.471], [9.99, 6.937, 5.921], [1.66, 9.006, 8.157], [2.67, 1.778, 3.441], [0.179, 0.291, 3.611], [7.58, 2.186, 5.351], [10.33, 8.931, 9.056], [6.105, 10.565, 3.918], [1.2, 4.475, 2.458], [2.483, 10.401, 4.496], [4.775, 8.395, 2.064], [1.803, 2.399, 10.249], [4.79, 6.612, 4.014], [1.71, 6.209, 4.871], [0.871, 1.347, 1.416], [6.111, 10.74, 0.223], [3.593, 5.491, 7.047], [7.975, 3.041, 7.812], [9.844, 2.054, 9.355], [7.958, 4.765, 5.757], [10.68, 2.358, 6.826], [10.43, 5.414, 4.086], [1.306, 9.91, 1.68], [5.25, 2.261, 3.964], [0.797, 7.615, 2.716], [9.546, 7.895, 3.652], [5.696, 10.851, 8.852], [5.755, 3.668, 6.655], [7.919, 6.151, 3.038], [8.048, 10.007, 9.777], [7.354, 8.907, 1.927], [3.894, 10.866, 2.15], [3.099, 4.784, 9.59], [5.454, 1.127, 6.673], [10.564, 6.386, 9.791], [9.7, 1.076, 0.738], [5.542, 3.612, 10.585], [5.879, 8.526, 10.067], [4.407, 1.519, 11.17], [10.267, 5.644, 1.558], [0.984, 0.038, 6.773], [8.331, 4.173, 10.144], [8.226, 8.521, 7.615], [1.221, 8.02, 11.107], [3.475, 2.69, 5.835], [8.193, 6.293, 0.376], [3.289, 3.795, 0.954], [7.061, 3.429, 1.23], [6.231, 9.812, 6.502], [0.404, 0.396, 9.56]], "Si": [[8.981, 9.618, 8.509], [4.603, 6.833, 2.406], [8.381, 2.724, 9.31], [10.848, 4.648, 2.735], [6.885, 8.354, 6.745], [7.337, 3.405, 6.384], [6.451, 10.03, 10.011], [2.98, 5.936, 8.504], [2.773, 4.639, 2.204], [4.627, 2.533, 6.98], [5.273, 10.851, 7.297], [5.43, 7.273, 9.156], [3.712, 2.705, 4.225], [0.592, 8.507, 1.366]], "Ta": [[9.846, 5.197, 10.937], [0.677, 7.896, 9.299], [6.621, 5.032, 0.203], [0.105, 1.704, 10.87], [2.115, 9.806, 6.4], [8.551, 6.302, 4.844], [3.513, 3.07, 10.303], [3.46, 6.419, 5.393], [10.8, 0.899, 7.773], [2.019, 0.042, 2.915], [6.795, 1.125, 3.958], [8.646, 7.617, 1.942], [10.232, 1.313, 2.53], [6.195, 1.901, 0.318], [5.584, 10.136, 2.078], [0.117, 7.312, 4.522]]}}, "run_times": ["melt and quench on the learned potential PET-MAD-S 1.6 (with VASP's single points, to correct its pressure), 6 runs (98 to 102 atoms): 6,435 to 11,784 s each on 4 vCPUs (AMD EPYC).", "r²SCAN+rVV10 relaxation in VASP, 6 runs (98 to 102 atoms): 478 to 1,352 s each on 16 vCPUs (AMD EPYC).", "r²SCAN response to a field in VASP, 4 runs (98 to 102 atoms): 1,201 to 3,698 s each on 16 vCPUs (AMD EPYC, Intel Xeon).", "r²SCAN+rVV10 force constants in VASP, 4 runs (98 to 102 atoms): 814 to 1,143 s each on 16 vCPUs (AMD EPYC).", "r²SCAN+rVV10 elastic constants in VASP, 6 runs (98 to 102 atoms): 890 to 1,571 s each on 16 vCPUs (AMD EPYC, Intel Xeon).", "HSE06 levels in VASP, 4 runs (98 to 102 atoms): 170 to 299 s each on 16 vCPUs (AMD EPYC, Intel Xeon).", "r²SCAN optical spectrum in VASP, 4 runs (98 to 102 atoms): 394 to 1,094 s each on 16 vCPUs (AMD EPYC).", "r²SCAN response to a field in VASP (again, by damped steps, as the Born charges had missed their sum rule), 3 runs (98 to 102 atoms): 2,968 to 4,020 s each on 16 vCPUs (AMD EPYC, Intel Xeon)."]}